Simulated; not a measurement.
{"formula": "Ag3AsSe3", "space_group": "R3c", "property": "large polarons", "method": {"name": "r²SCAN, by Fröhlich's model and Feynman's solution of it, from the band masses, the Born charges and the vibrations at Γ", "program": "dft", "known_error": "In our tests on six simple semiconductors and halides, the electrons' coupling lay within 20% of the value that follows from measurements in five (listed by Devreese, arXiv:cond-mat/0004497) and was half of it in CuCl (whose measured phonon we took from memory), and holes, edges of d or f bands and compounds of Pb, Bi or Po weren't tested."}, "notes": ["The remaining notes are on the crystal's structure and ground state.", "A real form can lie above another if it is made at high pressure or temperature. DFT can also misrank two forms, as r²SCAN puts rutile above anatase, and hcp Co above bcc.", "r²SCAN puts Cu's and Ag's filled d levels too high, so such a compound's gap is typically 0.6 to 1.1 eV too narrow, and can close."], "caution": "The crystal's structure or ground state is in some doubt; see the notes after the results.", "values": {"electron_frohlich_coupling": null, "electron_polaron_binding_meV": null, "electron_polaron_mass_m_e": null, "hole_frohlich_coupling": null, "hole_polaron_binding_meV": null, "hole_polaron_mass_m_e": null, "mean_longitudinal_polar_phonon_meV": null}, "structure": {"cell": {"a": 11.389, "c": 8.957}, "sites": [["Ag", "18b", 0.0306, 0.4071, 0], ["As", "6a", 0, 0, 0.1219], ["Se", "18b", 0.2132, 0.4517, 0.6569]], "relaxed_in": "r²SCAN", "starting_structure": "a measured one from the Crystallography Open Database"}, "ground_state": {"method": "r²SCAN", "program": "dft", "energy_above_hull_meV_per_atom": 18, "magnetic_order": "none"}, "notes_on_the_results": {"notes": ["A vibration at Γ is too near zero to tell whether the crystal would distort. It lies at 12i cm⁻¹, and its kinetic energy is 98% Ag. The model can't be solved with that vibration. ε∞, which doesn't depend on the vibrations, is 8.93.", "The remaining notes are on the crystal's structure and ground state.", "The crystal lies 18 meV per atom above another structure of this formula, in space group Pnma."]}, "run_times": {"this_property": ["r²SCAN DFPT Γ-point phonons, permittivity and Born charges with their ground state (14 atoms, 80 k-points, further k-points of its own for the field's response): 2.1 min on 16 vCPUs (AMD EPYC).", "r²SCAN DFPT Γ-point phonons with their ground state (14 atoms, 7×7×7 k-mesh): 3.7 min on 16 vCPUs (AMD EPYC).", "r²SCAN single point with band energies, 2 runs (14 atoms, 28 k-points): 17 s (bands at 71 k-points) and 19 s (bands at 56 k-points) on 16 vCPUs (AMD EPYC).", "r²SCAN single point with band energies, 4 runs (14 atoms, 28 k-points): from 13 s (bands at 1 k-point) to 22 s (bands at 16 k-points) on 4 vCPUs (AMD EPYC), summing to 72 s.", "Together these used 1.8 vCPU-hours."]}}